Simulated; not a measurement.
{"formula": "Zr2AuO", "space_group": "Cmcm", "property": "plasma frequency and Fermi velocity", "method": {"name": "r²SCAN", "program": "The DFT code and BoltzTraP2 26.3.1", "known_error": "In our tests on 28 metals, its plasma frequencies missed the measured ones by 13% in the median and were mostly too high, most of all in the magnets Fe and FeSn, at 1.7 and 2.6 times the measured."}, "notes": ["BoltzTraP2 interpolated the bands from 704 irreducible k-points. The sums over the Fermi surface are at 300 K, without spin–orbit coupling. The plasma frequency is Drude's, unscreened. All electrons are taken to have one mean free path λ, which isn't calculated. Correlations that make electrons heavier are left out."], "values": {"plasma_frequency_eV": 3.48, "rms_fermi_velocity_1e5_m_per_s": 3.72, "resistivity_times_mean_free_path_1e-16_ohm_m2": 16.5, "lowest_plasma_frequency_eV": 2.61, "highest_plasma_frequency_eV": 3.96, "resistivity_times_mean_free_path_along_best_axis_1e-16_ohm_m2": 13.2, "resistivity_times_mean_free_path_along_worst_axis_1e-16_ohm_m2": 26.4}, "structure": {"cell": {"a": 3.3, "b": 17.307, "c": 4.477}, "sites": [["Zr", "4c", 0, 0.1023, 0.25], ["Zr", "4c", 0, 0.2907, 0.25], ["Au", "4c", 0, 0.4533, 0.25], ["O", "4c", 0, 0.6964, 0.25]], "relaxed_in": "r²SCAN", "starting_structure": "a calculated one from the Open Quantum Materials Database"}, "ground_state": {"method": "r²SCAN", "program": "dft", "energy_above_hull_meV_per_atom": 115, "magnetic_order": "none"}, "notes_on_the_results": {"notes": ["The plasma frequency is 3.96 eV along c, 3.72 along a and 2.61 along b, with a root mean square of 3.48. On their own k-mesh, these sums have 0.54 states per eV and atom at the Fermi level.", "The resistivity times λ is 13.2 × 10⁻¹⁶ Ω m² along c, 14.7 along a and 26.4 along b, with a harmonic mean of 16.5."]}, "run_times": {"this_property": ["r²SCAN single point with band energies (8 atoms, 384 k-points, bands at 108 k-points): 33 s on 4 vCPUs (Intel Xeon).", "r²SCAN single point with band energies, 4 runs (8 atoms, 384 k-points): from 8 s (bands at 292 k-points) to 15 s (bands at 320 k-points) on 16 vCPUs, summing to 43 s.", "BoltzTraP2, band interpolation and Boltzmann transport, 3 runs (8 atoms, 5 bands): from 3 s (108 irreducible k-points) to 8 s (704 irreducible k-points) on 4 vCPUs, summing to 15 s.", "Together these used 15 vCPU-minutes."]}}